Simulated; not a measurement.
{"formula": "Ba2Cd2O2TeSe", "space_group": "P3m1", "property": "relaxed structure and formation energy", "method": {"name": "r²SCAN+rVV10", "program": "dft"}, "notes": ["A learned potential took the relaxation's first steps, and DFT finished it. No distortion of lower symmetry was looked for, except any that an order of spins or orbitals brings, so the crystal may be unstable against one.", "The values with spin–orbit coupling rest on a further run, with no atom moved. All the others leave it out.", "The hull is built from a list of measured and predicted phases of these elements, in the same method. Most of those were relaxed by a learned potential and then loosely by DFT, which in a few left the potential's cell as it was.", "A label such as Ba1 counts that element's sites, in the structure's order.", "Our list of phases has no other structure of this formula, so none was compared.", "The gap of an oxide of Zn, Cd, In or tetravalent Sn in r²SCAN+rVV10 is often half the real one.", "With spin–orbit coupling a gap in r²SCAN+rVV10 is usually too narrow, so it needn't be nearer the real one than the gap without."], "structure": {"cell": {"a": 4.367, "c": 12.776}, "sites": [["Ba", "1a", 0, 0, 0], ["Ba", "1b", "1/3", "2/3", 0.4806], ["Cd", "1c", "2/3", "1/3", 0.2657], ["Cd", "1c", "2/3", "1/3", 0.7859], ["O", "1c", "2/3", "1/3", 0.4317], ["O", "1c", "2/3", "1/3", 0.9519], ["Te", "1a", 0, 0, 0.6909], ["Se", "1b", "1/3", "2/3", 0.1919]], "relaxed_in": "r²SCAN+rVV10", "before_relaxation": {"source": "a calculated one from the Open Quantum Materials Database", "space_group": "P3m1", "cell": {"a": 4.398, "c": 13.063}, "sites": [["Ba", "1a", 0, 0, 0], ["Ba", "1b", "1/3", "2/3", 0.4814], ["Cd", "1c", "2/3", "1/3", 0.267], ["Cd", "1c", "2/3", "1/3", 0.7854], ["O", "1c", "2/3", "1/3", 0.4321], ["O", "1c", "2/3", "1/3", 0.9506], ["Te", "1a", 0, 0, 0.6906], ["Se", "1b", "1/3", "2/3", 0.1924]]}}, "values": {"formation_energy_eV_per_atom": -1.821, "energy_above_hull_meV_per_atom": 4, "cohesive_energy_eV_per_atom": 4.07, "band_gap_eV": 1.32, "gap_is_direct": true, "least_direct_gap_eV": 1.32, "density_g_per_cm3": 5.81, "volume_Å3_per_atom": 26.37, "magnetic_order": "none", "formation_energy_with_spin_orbit_eV_per_atom": -1.819, "band_gap_with_spin_orbit_eV": 1.06, "least_direct_gap_with_spin_orbit_eV": 1.06, "dimensions_of_bonding": 3, "is_polar": true, "nearest_neighbours_Å": {"Cd–O": 2.12, "Ba–O": 2.59, "Cd–Se": 2.69, "Cd–Te": 2.8}, "neighbours": {"Ba1": "3 O at 2.59 Å and 3 Se at 3.52 Å [BaO₃Se₃ octahedron, angles 77 to 115°]", "Ba2": "3 O at 2.60 Å and 3 Te at 3.68 Å [BaO₃Te₃ octahedron, angles 73 to 114°]", "Cd1": "1 O at 2.12 Å and 3 Se at 2.69 Å [CdOSe₃ tetrahedron]", "Cd2": "1 O at 2.12 Å and 3 Te at 2.80 Å [CdOTe₃ tetrahedron, angles 103 to 116°]", "O1 and O2": "1 Cd at 2.12 Å and 3 Ba at 2.59 to 2.60 Å", "Te": "3 Cd at 2.80 Å and 3 Ba at 3.68 Å", "Se": "3 Cd at 2.69 Å and 3 Ba at 3.52 Å"}, "shortest_distances_of_other_pairs_Å": {"Ba–Cd": 3.72}, "lowest_mixture_of_other_formulas": [{"formula": "BaCdOSe", "space_group": "P6_3mc", "share_of_atoms": 0.5, "formation_energy_eV_per_atom": -1.895, "structure_is_from": "OQMD"}, {"formula": "BaCdOTe", "space_group": "P6_3mc", "share_of_atoms": 0.5, "formation_energy_eV_per_atom": -1.756, "structure_is_from": "Alexandria"}], "energy_above_that_mixture_meV_per_atom": 4}, "notes_on_the_results": {"notes": ["Through its 3 O and 3 Se, Ba1 shares edges with 6 Ba and 3 Cd, and corners with 6 Cd. Through its 3 O and 3 Te, Ba2 shares edges with 6 Ba and 3 Cd, and corners with 6 Cd. Through its 1 O and 3 Se, Cd1 shares edges with 3 Ba, and corners with 6 Ba and 6 Cd (Cd–Se–Cd 108°). Through its 1 O and 3 Te, Cd2 shares edges with 3 Ba, and corners with 6 Ba and 6 Cd (Cd–Te–Cd 103°).", "The formation energy is relative to bcc Ba, hcp Cd, O₂ molecules, trigonal Te and trigonal Se.", "No moments survive from a start with parallel spins.", "The band gap is direct, at Γ."], "on_the_method": {"known_error": "On compounds with a large volume per atom in our tests, it missed measured formation enthalpies by 0.06 eV per atom and volumes by 1.7% on average. Its competing phases and elements may have used any of our builds. Put on one zero, their energies agreed within 0.13 meV per atom in nine of ten, but about one magnetic run in fifty ended in another state."}}, "run_times": {"relaxation_and_ground_state": ["The learned potential PET-MAD, first guess at the structure, which DFT may not use (8 atoms): 11 s on 4 vCPUs (Intel Xeon).", "r²SCAN+rVV10 single point, 3 runs (8 atoms): from 12 s (36 k-points) to 20 s (54 k-points, spin-polarised) on 4 vCPUs (Intel Xeon), summing to 50 s.", "r²SCAN+rVV10 relaxation (8 atoms, 54 k-points, 5 steps): 21 s on 4 vCPUs (Intel Xeon).", "r²SCAN+rVV10 single point with band energies, 2 runs (8 atoms, 54 k-points): 13 s (bands at 57 k-points) and 20 s (bands at 4 k-points) on 4 vCPUs.", "r²SCAN+rVV10+SOC single point with band energies (8 atoms, 36 k-points, bands at 6 k-points): 31 s on 4 vCPUs (Intel Xeon).", "r²SCAN+rVV10+SOC single point with band energies (8 atoms, 36 k-points, with a search for the band edges over many further k-points): 7 s on 16 vCPUs (AMD EPYC).", "Together these used 12 vCPU-minutes."]}}